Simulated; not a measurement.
{"material": "amorphous Hf₀.₇Al₀.₃O₁.₈₅ on 4H-SiC", "family": "amorphous insulators on GaN and silicon carbide", "design": {"channel": "4H-SiC", "host": "Hf", "guest": "Al", "share": 0.3, "nitrogen": 0}, "what": "one periodic stack of amorphous Hf₀.₇Al₀.₃O₁.₈₅ and 4H-SiC(0001), with two interfaces", "formula": "Al10Hf24C120H24O75Si120", "method": "Quenched from the melt with the learned potential PET-MAD, and partly relaxed in r²SCAN with the channel's inner planes held. The barriers use this stack's line-up, HSE06 edges for the channel, and dielectric-dependent PBE0 edges for the vibrating glass. The channel is two mirrored halves, whose backs are capped with hydrogen and face each other across a gap.", "check_against_measurements": {"summary": "Barriers for holes were compared with 18 photoemission values from three groups, mostly of simple oxides on GaN. A change of insulator within one group's values was 0.63 eV off, against 1.03 eV for predicting no change, but among the metal oxides alone it was hardly better than predicting no change. Barriers for electrons failed the same check (1.6 eV off, no better than no change), and oxynitrides, the interface's own dipole and the other properties are unchecked.", "properties": {"barrier for holes": {"bar": "missed, with an error in a change of 0.63 eV, where 0.5 was allowed and predicting no change gives 1.03", "least_change_taken_as_resolved": "0.65 eV"}}, "failed": {"barrier for electrons": "an error in a change of 1.63 eV, against a bar of 0.50 and 1.60 for predicting no change"}}, "known_limit": "Against 12 measured cases on GaN and SiC, ten of this method's conduction edges were within about 0.8 eV, as often high as low. MgO's was about 3 eV too low, and that of an oxide of Al and Ti 1.5 eV too high. So a change in the barrier for electrons between insulators was no better than predicting none.", "caveats": ["By our own rule, a cell is partly crystallised if its cations' strongest Bragg peak is over half a perfect crystal's. Glassy ones have 0.15 to 0.4 of it, and some lie between.", "The hybrid's gaps of these glasses can miss those of real films by about 2 eV either way. Silica's is 9.9 eV against a measured 8.9 (Afanas'ev and Stesmans, 2000), and MgO's barriers on GaN are 2.3 eV for holes and 0.1 for electrons, against a measured 1.2 and 2.8 (Supardan and colleagues, 2019)."], "against_photoemission": "This very pair wasn't compared. In the check's Al₂Hf₂O₇ on 4H-SiC, the insulator's conduction edge over the channel's valence edge is 0.24 eV below one group's measured value, and the barrier for holes is 1.01 eV above one group's measured value. This design may miss by another amount.", "quench_ps": 13.8, "partly_crystallised": false, "strongest_bragg_peak_of_the_cations": 0.194, "barriers_ev": {"electrons": 0.897, "holes": 2.345}, "r2scan_gap_at_one_k_point_ev": 3.013, "largest_force_left_ev_angstrom": 0.075, "structure_from_learned_potential": {"lattice_angstrom": [[9.228, 5.328, 0.0], [-9.228, 5.328, 0.0], [0.0, 0.0, 44.052]], "sites_fractional": [["Si", 0.0016, 0.5017, 0.6233], ["Si", 0.1689, 0.8362, 0.6206], ["Si", 0.9995, 0.0006, 0.621], ["Si", 0.1696, 0.335, 0.6235], ["Si", 0.3333, 0.6702, 0.6224], ["Si", 0.332, 0.1684, 0.6209], ["Si", 0.5009, 0.5043, 0.6227], ["Si", 0.6641, 0.8348, 0.6234], ["Si", 0.4999, 0.0027, 0.6221], ["Si", 0.6625, 0.3345, 0.6236], ["Si", 0.8371, 0.67, 0.6222], ["Si", 0.8344, 0.1679, 0.623], ["C", 0.1666, 0.6674, 0.6079], ["C", 0.3351, 0.0032, 0.6071], ["C", 0.1654, 0.168, 0.6078], ["C", 0.3338, 0.5028, 0.6087], ["C", 0.5002, 0.8358, 0.6081], ["C", 0.4991, 0.3363, 0.6078], ["C", 0.6684, 0.6701, 0.6088], ["C", 0.8316, 0.9998, 0.6083], ["C", 0.6678, 0.1702, 0.609], ["C", 0.8326, 0.4997, 0.6092], ["C", 0.0012, 0.8356, 0.6069], ["C", 0.0021, 0.3349, 0.6091], ["Si", 0.1666, 0.6665, 0.565], ["Si", 0.3339, 0.0007, 0.5646], ["Si", 0.1663, 0.167, 0.5648], ["Si", 0.3332, 0.5003, 0.5654], ["Si", 0.5002, 0.8338, 0.5652], ["Si", 0.5001, 0.334, 0.565], ["Si", 0.6669, 0.6675, 0.5654], ["Si", 0.8326, 0.9996, 0.5652], ["Si", 0.6671, 0.1677, 0.5655], ["Si", 0.833, 0.4996, 0.5656], ["Si", 0.9999, 0.8337, 0.5645], ["Si", 0.0006, 0.3337, 0.5656], ["C", 0.1667, 0.5, 0.5508], ["C", 0.3333, 0.8333, 0.5508], ["C", 0.1667, 1.0, 0.5508], ["C", 0.3333, 0.3333, 0.5508], ["C", 0.5, 0.6667, 0.5508], ["C", 0.5, 0.1667, 0.5508], ["C", 0.6667, 0.5, 0.5508], ["C", 0.8333, 0.8333, 0.5508], ["C", 0.6667, 1.0, 0.5508], ["C", 0.8333, 0.3333, 0.5508], ["C", 0.0, 0.6667, 0.5508], ["C", 0.0, 0.1667, 0.5508], ["Si", 0.1667, 0.5, 0.5078], ["Si", 0.3333, 0.8333, 0.5078], ["Si", 0.1667, 1.0, 0.5078], ["Si", 0.3333, 0.3333, 0.5078], ["Si", 0.5, 0.6667, 0.5078], ["Si", 0.5, 0.1667, 0.5078], ["Si", 0.6667, 0.5, 0.5078], ["Si", 0.8333, 0.8333, 0.5078], ["Si", 0.6667, 1.0, 0.5078], ["Si", 0.8333, 0.3333, 0.5078], ["Si", 0.0, 0.6667, 0.5078], ["Si", 0.0, 0.1667, 0.5078], ["C", 0.1667, 0.6667, 0.4935], ["C", 0.3333, 0.0, 0.4935], ["C", 0.1667, 0.1667, 0.4935], ["C", 0.3333, 0.5, 0.4935], ["C", 0.5, 0.8333, 0.4935], ["C", 0.5, 0.3333, 0.4935], ["C", 0.6667, 0.6667, 0.4935], ["C", 0.8333, 0.0, 0.4935], ["C", 0.6667, 0.1667, 0.4935], ["C", 0.8333, 0.5, 0.4935], ["C", 0.0, 0.8333, 0.4935], ["C", 0.0, 0.3333, 0.4935], ["Si", 0.1667, 0.6667, 0.4506], ["Si", 0.3333, 0.0, 0.4506], ["Si", 0.1667, 0.1667, 0.4506], ["Si", 0.3333, 0.5, 0.4506], ["Si", 0.5, 0.8333, 0.4506], ["Si", 0.5, 0.3333, 0.4506], ["Si", 0.6667, 0.6667, 0.4506], ["Si", 0.8333, 0.0, 0.4506], ["Si", 0.6667, 0.1667, 0.4506], ["Si", 0.8333, 0.5, 0.4506], ["Si", 0.0, 0.8333, 0.4506], ["Si", 0.0, 0.3333, 0.4506], ["C", 1.0, 0.5, 0.4365], ["C", 0.1667, 0.8333, 0.4365], ["C", 0.0, 0.0, 0.4365], ["C", 0.1667, 0.3333, 0.4365], ["C", 0.3333, 0.6667, 0.4365], ["C", 0.3333, 0.1667, 0.4365], ["C", 0.5, 0.5, 0.4365], ["C", 0.6667, 0.8333, 0.4365], ["C", 0.5, 1.0, 0.4365], ["C", 0.6667, 0.3333, 0.4365], ["C", 0.8333, 0.6667, 0.4365], ["C", 0.8333, 0.1667, 0.4365], ["Si", 1.0, 0.5, 0.3935], ["Si", 0.1667, 0.8333, 0.3935], ["Si", 0.0, 0.0, 0.3935], ["Si", 0.1667, 0.3333, 0.3935], ["Si", 0.3333, 0.6667, 0.3935], ["Si", 0.3333, 0.1667, 0.3935], ["Si", 0.5, 0.5, 0.3935], ["Si", 0.6667, 0.8333, 0.3935], ["Si", 0.5, 1.0, 0.3935], ["Si", 0.6667, 0.3333, 0.3935], ["Si", 0.8333, 0.6667, 0.3935], ["Si", 0.8333, 0.1667, 0.3935], ["C", 0.1667, 0.6667, 0.3791], ["C", 0.3333, 0.0, 0.3791], ["C", 0.1667, 0.1667, 0.3791], ["C", 0.3333, 0.5, 0.3791], ["C", 0.5, 0.8333, 0.3791], ["C", 0.5, 0.3333, 0.3791], ["C", 0.6667, 0.6667, 0.3791], ["C", 0.8333, 0.0, 0.3791], ["C", 0.6667, 0.1667, 0.3791], ["C", 0.8333, 0.5, 0.3791], ["C", 0.0, 0.8333, 0.3791], ["C", 0.0, 0.3333, 0.3791], ["H", 0.1667, 0.6667, 0.3549], ["H", 0.3333, 0.0, 0.3549], ["H", 0.1667, 0.1667, 0.3549], ["H", 0.3333, 0.5, 0.3549], ["H", 0.5, 0.8333, 0.3549], ["H", 0.5, 0.3333, 0.3549], ["H", 0.6667, 0.6667, 0.3549], ["H", 0.8333, 0.0, 0.3549], ["H", 0.6667, 0.1667, 0.3549], ["H", 0.8333, 0.5, 0.3549], ["H", 0.0, 0.8333, 0.3549], ["H", 0.0, 0.3333, 0.3549], ["Si", 0.9954, 0.4993, 0.9996], ["Si", 0.1639, 0.8292, 0.0011], ["Si", 0.0019, 0.003, 0.0014], ["Si", 0.1662, 0.3422, 0.9976], ["Si", 0.334, 0.6678, 0.9994], ["Si", 0.3268, 0.1601, 0.0007], ["Si", 0.4963, 0.5017, 0.0012], ["Si", 0.6686, 0.8365, 0.0007], ["Si", 0.4941, 0.997, 0.9984], ["Si", 0.66, 0.3325, 0.9991], ["Si", 0.8312, 0.6651, 0.9991], ["Si", 0.8292, 0.1661, 0.0002], ["C", 0.1653, 0.6641, 0.0143], ["C", 0.3297, 0.9967, 0.0148], ["C", 0.1664, 0.1719, 0.0135], ["C", 0.3319, 0.5021, 0.0145], ["C", 0.5004, 0.8348, 0.0136], ["C", 0.4936, 0.3317, 0.014], ["C", 0.6661, 0.6674, 0.0138], ["C", 0.8335, 0.0012, 0.015], ["C", 0.6613, 0.1654, 0.0131], ["C", 0.8284, 0.4987, 0.0139], ["C", 0.9976, 0.8321, 0.014], ["C", 0.997, 0.3335, 0.0134], ["Si", 0.1667, 0.666, 0.057], ["Si", 0.333, 0.9994, 0.0573], ["Si", 0.1669, 0.1684, 0.0569], ["Si", 0.3327, 0.5, 0.0572], ["Si", 0.5001, 0.8337, 0.0568], ["Si", 0.4987, 0.333, 0.0571], ["Si", 0.6669, 0.6668, 0.0571], ["Si", 0.8332, 0.0002, 0.0575], ["Si", 0.6655, 0.1665, 0.0565], ["Si", 0.8325, 0.4997, 0.0568], ["Si", 0.9994, 0.8327, 0.0572], ["Si", 0.9997, 0.3334, 0.0566], ["C", 0.1667, 0.5, 0.0713], ["C", 0.3333, 0.8333, 0.0713], ["C", 0.1667, 1.0, 0.0713], ["C", 0.3333, 0.3333, 0.0713], ["C", 0.5, 0.6667, 0.0713], ["C", 0.5, 0.1667, 0.0713], ["C", 0.6667, 0.5, 0.0713], ["C", 0.8333, 0.8333, 0.0713], ["C", 0.6667, 1.0, 0.0713], ["C", 0.8333, 0.3333, 0.0713], ["C", 0.0, 0.6667, 0.0713], ["C", 0.0, 0.1667, 0.0713], ["Si", 0.1667, 0.5, 0.1143], ["Si", 0.3333, 0.8333, 0.1143], ["Si", 0.1667, 1.0, 0.1143], ["Si", 0.3333, 0.3333, 0.1143], ["Si", 0.5, 0.6667, 0.1143], ["Si", 0.5, 0.1667, 0.1143], ["Si", 0.6667, 0.5, 0.1143], ["Si", 0.8333, 0.8333, 0.1143], ["Si", 0.6667, 1.0, 0.1143], ["Si", 0.8333, 0.3333, 0.1143], ["Si", 0.0, 0.6667, 0.1143], ["Si", 0.0, 0.1667, 0.1143], ["C", 0.1667, 0.6667, 0.1286], ["C", 0.3333, 0.0, 0.1286], ["C", 0.1667, 0.1667, 0.1286], ["C", 0.3333, 0.5, 0.1286], ["C", 0.5, 0.8333, 0.1286], ["C", 0.5, 0.3333, 0.1286], ["C", 0.6667, 0.6667, 0.1286], ["C", 0.8333, 0.0, 0.1286], ["C", 0.6667, 0.1667, 0.1286], ["C", 0.8333, 0.5, 0.1286], ["C", 0.0, 0.8333, 0.1286], ["C", 0.0, 0.3333, 0.1286], ["Si", 0.1667, 0.6667, 0.1715], ["Si", 0.3333, 0.0, 0.1715], ["Si", 0.1667, 0.1667, 0.1715], ["Si", 0.3333, 0.5, 0.1715], ["Si", 0.5, 0.8333, 0.1715], ["Si", 0.5, 0.3333, 0.1715], ["Si", 0.6667, 0.6667, 0.1715], ["Si", 0.8333, 0.0, 0.1715], ["Si", 0.6667, 0.1667, 0.1715], ["Si", 0.8333, 0.5, 0.1715], ["Si", 0.0, 0.8333, 0.1715], ["Si", 0.0, 0.3333, 0.1715], ["C", 1.0, 0.5, 0.1856], ["C", 0.1667, 0.8333, 0.1856], ["C", 0.0, 0.0, 0.1856], ["C", 0.1667, 0.3333, 0.1856], ["C", 0.3333, 0.6667, 0.1856], ["C", 0.3333, 0.1667, 0.1856], ["C", 0.5, 0.5, 0.1856], ["C", 0.6667, 0.8333, 0.1856], ["C", 0.5, 1.0, 0.1856], ["C", 0.6667, 0.3333, 0.1856], ["C", 0.8333, 0.6667, 0.1856], ["C", 0.8333, 0.1667, 0.1856], ["Si", 1.0, 0.5, 0.2286], ["Si", 0.1667, 0.8333, 0.2286], ["Si", 0.0, 0.0, 0.2286], ["Si", 0.1667, 0.3333, 0.2286], ["Si", 0.3333, 0.6667, 0.2286], ["Si", 0.3333, 0.1667, 0.2286], ["Si", 0.5, 0.5, 0.2286], ["Si", 0.6667, 0.8333, 0.2286], ["Si", 0.5, 1.0, 0.2286], ["Si", 0.6667, 0.3333, 0.2286], ["Si", 0.8333, 0.6667, 0.2286], ["Si", 0.8333, 0.1667, 0.2286], ["C", 0.1667, 0.6667, 0.2429], ["C", 0.3333, 0.0, 0.2429], ["C", 0.1667, 0.1667, 0.2429], ["C", 0.3333, 0.5, 0.2429], ["C", 0.5, 0.8333, 0.2429], ["C", 0.5, 0.3333, 0.2429], ["C", 0.6667, 0.6667, 0.2429], ["C", 0.8333, 0.0, 0.2429], ["C", 0.6667, 0.1667, 0.2429], ["C", 0.8333, 0.5, 0.2429], ["C", 0.0, 0.8333, 0.2429], ["C", 0.0, 0.3333, 0.2429], ["H", 0.1667, 0.6667, 0.2672], ["H", 0.3333, 0.0, 0.2672], ["H", 0.1667, 0.1667, 0.2672], ["H", 0.3333, 0.5, 0.2672], ["H", 0.5, 0.8333, 0.2672], ["H", 0.5, 0.3333, 0.2672], ["H", 0.6667, 0.6667, 0.2672], ["H", 0.8333, 0.0, 0.2672], ["H", 0.6667, 0.1667, 0.2672], ["H", 0.8333, 0.5, 0.2672], ["H", 0.0, 0.8333, 0.2672], ["H", 0.0, 0.3333, 0.2672], ["O", 0.9512, 0.174, 0.9037], ["O", 0.6182, 0.369, 0.761], ["Hf", 0.0163, 0.8348, 0.6849], ["O", 0.8153, 0.9415, 0.8628], ["Hf", 0.555, 0.1791, 0.7896], ["O", 0.315, 0.3698, 0.7425], ["O", 0.6351, 0.3326, 0.9627], ["O", 0.4494, 0.3035, 0.7066], ["O", 0.6353, 0.2016, 0.7158], ["O", 0.6134, 0.8012, 0.8198], ["O", 0.1562, 0.6138, 0.9127], ["Hf", 0.4793, 0.7765, 0.6932], ["O", 0.9128, 0.4341, 0.7274], ["O", 0.2043, 0.2786, 0.8335], ["Hf", 0.5982, 0.8008, 0.866], ["O", 0.2108, 0.0279, 0.7055], ["O", 0.1684, 0.8419, 0.6573], ["Hf", 0.2545, 0.5161, 0.8291], ["O", 0.8553, 0.6814, 0.6592], ["Hf", 0.448, 0.8359, 0.8008], ["O", 0.0109, 0.0141, 0.9641], ["O", 0.6723, 0.9546, 0.7148], ["Al", 0.3623, 0.5544, 0.7468], ["O", 0.2805, 0.8266, 0.7809], ["O", 0.1029, 0.0543, 0.8763], ["O", 0.3286, 0.1684, 0.6583], ["Hf", 0.851, 0.024, 0.6895], ["O", 0.7624, 0.2796, 0.7972], ["O", 0.7129, 0.5359, 0.7133], ["Hf", 0.196, 0.7404, 0.872], ["O", 0.0687, 0.9104, 0.7652], ["Al", 0.7336, 0.3876, 0.7304], ["Hf", 0.6988, 0.4744, 0.8713], ["Al", 0.3895, 0.321, 0.8274], ["O", 0.3777, 0.9178, 0.8907], ["O", 0.2432, 0.4724, 0.8749], ["O", 0.1591, 0.8226, 0.9636], ["Hf", 0.8945, 0.3981, 0.829], ["O", 0.6865, 0.6638, 0.8624], ["Hf", 0.9543, 0.8492, 0.8687], ["O", 0.889, 0.8155, 0.822], ["Hf", 0.4694, 0.3211, 0.938], ["O", 0.4012, 0.2482, 0.7936], ["O", 0.8286, 0.8427, 0.9134], ["Hf", 0.2225, 0.9025, 0.7467], ["O", 0.4675, 0.9811, 0.9616], ["O", 0.4563, 0.166, 0.9103], ["O", 0.8227, 0.1488, 0.9634], ["Al", 0.5922, 0.4445, 0.6827], ["O", 0.0115, 0.5055, 0.6604], ["O", 0.4857, 0.0401, 0.8263], ["O", 0.95, 0.07, 0.7899], ["Hf", 0.2839, 0.5324, 0.9277], ["Hf", 0.3193, 0.97, 0.9322], ["Al", 0.4269, 0.2926, 0.7516], ["O", 0.4999, 0.5102, 0.963], ["O", 0.5347, 0.6632, 0.7254], ["Hf", 0.001, 0.6572, 0.933], ["O", 0.5095, 0.5125, 0.6599], ["O", 0.3008, 0.335, 0.9155], ["O", 0.2741, 0.6013, 0.7185], ["Hf", 0.1536, 0.2537, 0.8828], ["O", 0.997, 0.9957, 0.6593], ["O", 0.8383, 0.1566, 0.6597], ["Hf", 0.2212, 0.2333, 0.6952], ["O", 0.9371, 0.2317, 0.8447], ["Hf", 0.4344, 0.1062, 0.6904], ["O", 0.4614, 0.5082, 0.824], ["Hf", 0.6864, 0.6528, 0.8137], ["O", 0.501, 0.6819, 0.9079], ["O", 0.3412, 0.6808, 0.6596], ["O", 0.1231, 0.8441, 0.909], ["O", 0.893, 0.6148, 0.8914], ["Al", 0.0318, 0.2167, 0.8118], ["O", 0.1116, 0.8294, 0.8493], ["O", 0.0275, 0.1627, 0.7112], ["O", 0.988, 0.5109, 0.963], ["Al", 0.7174, 0.6957, 0.7308], ["O", 0.6885, 0.8426, 0.9627], ["Al", 0.8302, 0.1069, 0.8718], ["O", 0.085, 0.7358, 0.7155], ["O", 0.176, 0.3745, 0.9612], ["O", 0.7416, 0.3038, 0.8662], ["O", 0.8316, 0.6653, 0.9609], ["O", 0.322, 0.1412, 0.9628], ["Hf", 0.8717, 0.0254, 0.9389], ["O", 0.4892, 0.2902, 0.8556], ["O", 0.6548, 0.8407, 0.6614], ["O", 0.1848, 0.3297, 0.6607], ["Hf", 0.077, 0.5522, 0.7025], ["O", 0.6147, 0.4864, 0.9119], ["O", 0.7714, 0.5152, 0.8275], ["Hf", 0.5211, 0.1131, 0.8698], ["O", 0.4933, 0.0064, 0.6593], ["O", 0.0908, 0.563, 0.8433], ["Al", 0.588, 0.0348, 0.7331], ["O", 0.7595, 0.7363, 0.77], ["O", 0.4146, 0.9153, 0.7146], ["Al", 0.9294, 0.9017, 0.7859], ["O", 0.0762, 0.3948, 0.8022], ["O", 0.8539, 0.8415, 0.7098], ["O", 0.6441, 0.0172, 0.8788], ["O", 0.6388, 0.3325, 0.6612], ["O", 0.5772, 0.0094, 0.7721], ["O", 0.4022, 0.1087, 0.7494], ["Hf", 0.6616, 0.6765, 0.933], ["O", 0.3663, 0.6271, 0.7837], ["O", 0.3425, 0.6675, 0.9625], ["O", 0.3745, 0.7407, 0.8447]]}, "structure_after_r2scan": {"lattice_angstrom": [[9.228, 5.328, 0.0], [-9.228, 5.328, 0.0], [0.0, 0.0, 44.052]], "sites_fractional": [["Si", 0.0026, 0.5005, 0.6232], ["Si", 0.17, 0.8352, 0.6203], ["Si", 0.0006, 0.9986, 0.621], ["Si", 0.1706, 0.3335, 0.6237], ["Si", 0.3342, 0.6689, 0.6223], ["Si", 0.3331, 0.1667, 0.6208], ["Si", 0.5021, 0.5026, 0.6228], ["Si", 0.665, 0.8327, 0.623], ["Si", 0.501, 0.0015, 0.6216], ["Si", 0.664, 0.3329, 0.6233], ["Si", 0.838, 0.6683, 0.6221], ["Si", 0.8353, 0.1662, 0.6232], ["C", 0.1675, 0.6663, 0.6078], ["C", 0.3359, 0.0022, 0.6069], ["C", 0.1664, 0.1666, 0.6079], ["C", 0.3348, 0.5015, 0.6089], ["C", 0.5008, 0.8344, 0.608], ["C", 0.4999, 0.3349, 0.6078], ["C", 0.6691, 0.6682, 0.6087], ["C", 0.8329, 0.9985, 0.6083], ["C", 0.6692, 0.1689, 0.6089], ["C", 0.8337, 0.4984, 0.6091], ["C", 0.0019, 0.8342, 0.6068], ["C", 0.0028, 0.3336, 0.6093], ["Si", 0.1667, 0.6661, 0.565], ["Si", 0.3339, 0.0005, 0.5645], ["Si", 0.1664, 0.1667, 0.5649], ["Si", 0.3334, 0.5, 0.5655], ["Si", 0.5002, 0.8334, 0.5651], ["Si", 0.5001, 0.3338, 0.5651], ["Si", 0.6671, 0.6671, 0.5654], ["Si", 0.8328, 0.9993, 0.5652], ["Si", 0.6673, 0.1674, 0.5655], ["Si", 0.8332, 0.4993, 0.5656], ["Si", 1.0, 0.8334, 0.5645], ["Si", 0.0006, 0.3333, 0.5657], ["C", 0.1667, 0.5, 0.5508], ["C", 0.3333, 0.8333, 0.5508], ["C", 0.1667, 1.0, 0.5508], ["C", 0.3333, 0.3333, 0.5508], ["C", 0.5, 0.6667, 0.5508], ["C", 0.5, 0.1667, 0.5508], ["C", 0.6667, 0.5, 0.5508], ["C", 0.8333, 0.8333, 0.5508], ["C", 0.6667, 1.0, 0.5508], ["C", 0.8333, 0.3333, 0.5508], ["C", 0.0, 0.6667, 0.5508], ["C", 0.0, 0.1667, 0.5508], ["Si", 0.1667, 0.5, 0.5078], ["Si", 0.3333, 0.8333, 0.5078], ["Si", 0.1667, 1.0, 0.5078], ["Si", 0.3333, 0.3333, 0.5078], ["Si", 0.5, 0.6667, 0.5078], ["Si", 0.5, 0.1667, 0.5078], ["Si", 0.6667, 0.5, 0.5078], ["Si", 0.8333, 0.8333, 0.5078], ["Si", 0.6667, 1.0, 0.5078], ["Si", 0.8333, 0.3333, 0.5078], ["Si", 0.0, 0.6667, 0.5078], ["Si", 0.0, 0.1667, 0.5078], ["C", 0.1667, 0.6667, 0.4935], ["C", 0.3333, 0.0, 0.4935], ["C", 0.1667, 0.1667, 0.4935], ["C", 0.3333, 0.5, 0.4935], ["C", 0.5, 0.8333, 0.4935], ["C", 0.5, 0.3333, 0.4935], ["C", 0.6667, 0.6667, 0.4935], ["C", 0.8333, 0.0, 0.4935], ["C", 0.6667, 0.1667, 0.4935], ["C", 0.8333, 0.5, 0.4935], ["C", 0.0, 0.8333, 0.4935], ["C", 0.0, 0.3333, 0.4935], ["Si", 0.1667, 0.6667, 0.4506], ["Si", 0.3333, 0.0, 0.4506], ["Si", 0.1667, 0.1667, 0.4506], ["Si", 0.3333, 0.5, 0.4506], ["Si", 0.5, 0.8333, 0.4506], ["Si", 0.5, 0.3333, 0.4506], ["Si", 0.6667, 0.6667, 0.4506], ["Si", 0.8333, 0.0, 0.4506], ["Si", 0.6667, 0.1667, 0.4506], ["Si", 0.8333, 0.5, 0.4506], ["Si", 0.0, 0.8333, 0.4506], ["Si", 0.0, 0.3333, 0.4506], ["C", 1.0, 0.5, 0.4365], ["C", 0.1667, 0.8333, 0.4365], ["C", 0.0, 0.0, 0.4365], ["C", 0.1667, 0.3333, 0.4365], ["C", 0.3333, 0.6667, 0.4365], ["C", 0.3333, 0.1667, 0.4365], ["C", 0.5, 0.5, 0.4365], ["C", 0.6667, 0.8333, 0.4365], ["C", 0.5, 1.0, 0.4365], ["C", 0.6667, 0.3333, 0.4365], ["C", 0.8333, 0.6667, 0.4365], ["C", 0.8333, 0.1667, 0.4365], ["Si", 1.0, 0.5, 0.3935], ["Si", 0.1667, 0.8333, 0.3935], ["Si", 0.0, 0.0, 0.3935], ["Si", 0.1667, 0.3333, 0.3935], ["Si", 0.3333, 0.6667, 0.3935], ["Si", 0.3333, 0.1667, 0.3935], ["Si", 0.5, 0.5, 0.3935], ["Si", 0.6667, 0.8333, 0.3935], ["Si", 0.5, 1.0, 0.3935], ["Si", 0.6667, 0.3333, 0.3935], ["Si", 0.8333, 0.6667, 0.3935], ["Si", 0.8333, 0.1667, 0.3935], ["C", 0.1667, 0.6667, 0.3791], ["C", 0.3333, 0.0, 0.3791], ["C", 0.1667, 0.1667, 0.3791], ["C", 0.3333, 0.5, 0.3791], ["C", 0.5, 0.8333, 0.3791], ["C", 0.5, 0.3333, 0.3791], ["C", 0.6667, 0.6667, 0.3791], ["C", 0.8333, 0.0, 0.3791], ["C", 0.6667, 0.1667, 0.3791], ["C", 0.8333, 0.5, 0.3791], ["C", 0.0, 0.8333, 0.3791], ["C", 0.0, 0.3333, 0.3791], ["H", 0.1667, 0.6667, 0.3549], ["H", 0.3333, 0.0, 0.3549], ["H", 0.1667, 0.1667, 0.3549], ["H", 0.3333, 0.5, 0.3549], ["H", 0.5, 0.8333, 0.3549], ["H", 0.5, 0.3333, 0.3549], ["H", 0.6667, 0.6667, 0.3549], ["H", 0.8333, 0.0, 0.3549], ["H", 0.6667, 0.1667, 0.3549], ["H", 0.8333, 0.5, 0.3549], ["H", 0.0, 0.8333, 0.3549], ["H", 0.0, 0.3333, 0.3549], ["Si", 0.9965, 0.4983, 0.9996], ["Si", 0.1648, 0.8287, 0.001], ["Si", 0.0022, 0.0019, 0.0011], ["Si", 0.1667, 0.3404, 0.9977], ["Si", 0.3345, 0.6663, 0.9993], ["Si", 0.3277, 0.1591, 0.0004], ["Si", 0.4966, 0.4998, 0.001], ["Si", 0.6685, 0.8348, 0.0006], ["Si", 0.4954, 0.996, 0.9986], ["Si", 0.6616, 0.3314, 0.9992], ["Si", 0.8327, 0.6642, 0.9991], ["Si", 0.8301, 0.1651, 1.0], ["C", 0.1663, 0.6638, 0.0141], ["C", 0.3306, 0.9961, 0.0146], ["C", 0.1671, 0.1704, 0.0133], ["C", 0.3326, 0.5007, 0.0145], ["C", 0.5008, 0.8334, 0.0135], ["C", 0.4946, 0.3306, 0.0139], ["C", 0.6666, 0.6659, 0.0136], ["C", 0.8338, 0.9999, 0.0148], ["C", 0.6627, 0.1647, 0.0131], ["C", 0.8297, 0.498, 0.0139], ["C", 0.9985, 0.8317, 0.0138], ["C", 0.9976, 0.3323, 0.0134], ["Si", 0.1668, 0.6659, 0.057], ["Si", 0.333, 0.9992, 0.0573], ["Si", 0.167, 0.1682, 0.0567], ["Si", 0.3327, 0.4998, 0.0571], ["Si", 0.5001, 0.8334, 0.0568], ["Si", 0.4986, 0.3326, 0.057], ["Si", 0.6668, 0.6664, 0.057], ["Si", 0.8333, 0.0, 0.0574], ["Si", 0.6658, 0.1662, 0.0565], ["Si", 0.8325, 0.4995, 0.0568], ["Si", 0.9994, 0.8326, 0.057], ["Si", 0.9998, 0.3332, 0.0566], ["C", 0.1667, 0.5, 0.0713], ["C", 0.3333, 0.8333, 0.0713], ["C", 0.1667, 1.0, 0.0713], ["C", 0.3333, 0.3333, 0.0713], ["C", 0.5, 0.6667, 0.0713], ["C", 0.5, 0.1667, 0.0713], ["C", 0.6667, 0.5, 0.0713], ["C", 0.8333, 0.8333, 0.0713], ["C", 0.6667, 1.0, 0.0713], ["C", 0.8333, 0.3333, 0.0713], ["C", 0.0, 0.6667, 0.0713], ["C", 0.0, 0.1667, 0.0713], ["Si", 0.1667, 0.5, 0.1143], ["Si", 0.3333, 0.8333, 0.1143], ["Si", 0.1667, 1.0, 0.1143], ["Si", 0.3333, 0.3333, 0.1143], ["Si", 0.5, 0.6667, 0.1143], ["Si", 0.5, 0.1667, 0.1143], ["Si", 0.6667, 0.5, 0.1143], ["Si", 0.8333, 0.8333, 0.1143], ["Si", 0.6667, 1.0, 0.1143], ["Si", 0.8333, 0.3333, 0.1143], ["Si", 0.0, 0.6667, 0.1143], ["Si", 0.0, 0.1667, 0.1143], ["C", 0.1667, 0.6667, 0.1286], ["C", 0.3333, 0.0, 0.1286], ["C", 0.1667, 0.1667, 0.1286], ["C", 0.3333, 0.5, 0.1286], ["C", 0.5, 0.8333, 0.1286], ["C", 0.5, 0.3333, 0.1286], ["C", 0.6667, 0.6667, 0.1286], ["C", 0.8333, 0.0, 0.1286], ["C", 0.6667, 0.1667, 0.1286], ["C", 0.8333, 0.5, 0.1286], ["C", 0.0, 0.8333, 0.1286], ["C", 0.0, 0.3333, 0.1286], ["Si", 0.1667, 0.6667, 0.1715], ["Si", 0.3333, 0.0, 0.1715], ["Si", 0.1667, 0.1667, 0.1715], ["Si", 0.3333, 0.5, 0.1715], ["Si", 0.5, 0.8333, 0.1715], ["Si", 0.5, 0.3333, 0.1715], ["Si", 0.6667, 0.6667, 0.1715], ["Si", 0.8333, 0.0, 0.1715], ["Si", 0.6667, 0.1667, 0.1715], ["Si", 0.8333, 0.5, 0.1715], ["Si", 0.0, 0.8333, 0.1715], ["Si", 0.0, 0.3333, 0.1715], ["C", 1.0, 0.5, 0.1856], ["C", 0.1667, 0.8333, 0.1856], ["C", 0.0, 0.0, 0.1856], ["C", 0.1667, 0.3333, 0.1856], ["C", 0.3333, 0.6667, 0.1856], ["C", 0.3333, 0.1667, 0.1856], ["C", 0.5, 0.5, 0.1856], ["C", 0.6667, 0.8333, 0.1856], ["C", 0.5, 1.0, 0.1856], ["C", 0.6667, 0.3333, 0.1856], ["C", 0.8333, 0.6667, 0.1856], ["C", 0.8333, 0.1667, 0.1856], ["Si", 1.0, 0.5, 0.2286], ["Si", 0.1667, 0.8333, 0.2286], ["Si", 0.0, 0.0, 0.2286], ["Si", 0.1667, 0.3333, 0.2286], ["Si", 0.3333, 0.6667, 0.2286], ["Si", 0.3333, 0.1667, 0.2286], ["Si", 0.5, 0.5, 0.2286], ["Si", 0.6667, 0.8333, 0.2286], ["Si", 0.5, 1.0, 0.2286], ["Si", 0.6667, 0.3333, 0.2286], ["Si", 0.8333, 0.6667, 0.2286], ["Si", 0.8333, 0.1667, 0.2286], ["C", 0.1667, 0.6667, 0.2429], ["C", 0.3333, 0.0, 0.2429], ["C", 0.1667, 0.1667, 0.2429], ["C", 0.3333, 0.5, 0.2429], ["C", 0.5, 0.8333, 0.2429], ["C", 0.5, 0.3333, 0.2429], ["C", 0.6667, 0.6667, 0.2429], ["C", 0.8333, 0.0, 0.2429], ["C", 0.6667, 0.1667, 0.2429], ["C", 0.8333, 0.5, 0.2429], ["C", 0.0, 0.8333, 0.2429], ["C", 0.0, 0.3333, 0.2429], ["H", 0.1667, 0.6667, 0.2672], ["H", 0.3333, 0.0, 0.2672], ["H", 0.1667, 0.1667, 0.2672], ["H", 0.3333, 0.5, 0.2672], ["H", 0.5, 0.8333, 0.2672], ["H", 0.5, 0.3333, 0.2672], ["H", 0.6667, 0.6667, 0.2672], ["H", 0.8333, 0.0, 0.2672], ["H", 0.6667, 0.1667, 0.2672], ["H", 0.8333, 0.5, 0.2672], ["H", 0.0, 0.8333, 0.2672], ["H", 0.0, 0.3333, 0.2672], ["O", 0.9557, 0.1656, 0.9033], ["O", 0.623, 0.3607, 0.7607], ["Hf", 0.0185, 0.8278, 0.6848], ["O", 0.8224, 0.9339, 0.8611], ["Hf", 0.5612, 0.1707, 0.7893], ["O", 0.3188, 0.3603, 0.7428], ["O", 0.6383, 0.3308, 0.9628], ["O", 0.4538, 0.2972, 0.7066], ["O", 0.6392, 0.1939, 0.7157], ["O", 0.6182, 0.7913, 0.8196], ["O", 0.1601, 0.6098, 0.9128], ["Hf", 0.4826, 0.7667, 0.6928], ["O", 0.9189, 0.4269, 0.7273], ["O", 0.2106, 0.2716, 0.8334], ["Hf", 0.6059, 0.7922, 0.8658], ["O", 0.2129, 0.0219, 0.7055], ["O", 0.1708, 0.8415, 0.6569], ["Hf", 0.2601, 0.5082, 0.8286], ["O", 0.8567, 0.6782, 0.659], ["Hf", 0.455, 0.8295, 0.8007], ["O", 0.0086, 0.011, 0.9637], ["O", 0.673, 0.9445, 0.7145], ["Al", 0.3679, 0.5455, 0.7465], ["O", 0.2872, 0.8165, 0.78], ["O", 0.1086, 0.0491, 0.8753], ["O", 0.3297, 0.1647, 0.6583], ["Hf", 0.8531, 0.0185, 0.6892], ["O", 0.7691, 0.2723, 0.7968], ["O", 0.7183, 0.5288, 0.7131], ["Hf", 0.2016, 0.7329, 0.8717], ["O", 0.0714, 0.8968, 0.7647], ["Al", 0.739, 0.3798, 0.73], ["Hf", 0.7052, 0.4678, 0.8715], ["Al", 0.3948, 0.3116, 0.8273], ["O", 0.3833, 0.913, 0.8908], ["O", 0.2444, 0.4653, 0.8745], ["O", 0.1613, 0.8216, 0.9634], ["Hf", 0.9, 0.39, 0.8288], ["O", 0.6905, 0.6545, 0.8618], ["Hf", 0.962, 0.8434, 0.8682], ["O", 0.895, 0.8037, 0.8217], ["Hf", 0.4745, 0.317, 0.9376], ["O", 0.4071, 0.2386, 0.7936], ["O", 0.8234, 0.8379, 0.9125], ["Hf", 0.2267, 0.8922, 0.7462], ["O", 0.4711, 0.9805, 0.9618], ["O", 0.4622, 0.1617, 0.9101], ["O", 0.8243, 0.1473, 0.9632], ["Al", 0.5945, 0.4396, 0.6827], ["O", 0.0127, 0.5044, 0.6603], ["O", 0.4931, 0.0327, 0.8263], ["O", 0.9573, 0.0599, 0.7902], ["Hf", 0.2871, 0.5276, 0.928], ["Hf", 0.3243, 0.9671, 0.9322], ["Al", 0.431, 0.2829, 0.7516], ["O", 0.4996, 0.5056, 0.9627], ["O", 0.5399, 0.653, 0.7252], ["Hf", 0.0056, 0.6556, 0.9333], ["O", 0.5116, 0.509, 0.6602], ["O", 0.3051, 0.3305, 0.9152], ["O", 0.2792, 0.5914, 0.7182], ["Hf", 0.1579, 0.2474, 0.8826], ["O", 0.9985, 0.9908, 0.6593], ["O", 0.839, 0.1521, 0.6599], ["Hf", 0.2238, 0.2269, 0.6948], ["O", 0.9431, 0.2235, 0.8444], ["Hf", 0.4359, 0.0996, 0.69], ["O", 0.4671, 0.4988, 0.8238], ["Hf", 0.6915, 0.642, 0.8131], ["O", 0.5026, 0.6736, 0.9076], ["O", 0.3414, 0.6777, 0.6597], ["O", 0.1278, 0.8406, 0.9086], ["O", 0.9007, 0.6125, 0.8909], ["Al", 0.0386, 0.2085, 0.8115], ["O", 0.1215, 0.8261, 0.849], ["O", 0.03, 0.1562, 0.7108], ["O", 0.9908, 0.5093, 0.963], ["Al", 0.7229, 0.6883, 0.7305], ["O", 0.688, 0.839, 0.9626], ["Al", 0.837, 0.0974, 0.8712], ["O", 0.0911, 0.7271, 0.7145], ["O", 0.1772, 0.3705, 0.9611], ["O", 0.7493, 0.2976, 0.8664], ["O", 0.8344, 0.6643, 0.9607], ["O", 0.3243, 0.1401, 0.9624], ["Hf", 0.8682, 0.0205, 0.9389], ["O", 0.4959, 0.2823, 0.8554], ["O", 0.6562, 0.8357, 0.661], ["O", 0.1857, 0.3267, 0.661], ["Hf", 0.082, 0.543, 0.7021], ["O", 0.6226, 0.4837, 0.912], ["O", 0.7759, 0.5057, 0.8274], ["Hf", 0.5289, 0.1062, 0.8699], ["O", 0.4949, 0.0044, 0.6587], ["O", 0.0959, 0.5569, 0.8425], ["Al", 0.5897, 0.0258, 0.7325], ["O", 0.7646, 0.7265, 0.7698], ["O", 0.417, 0.907, 0.714], ["Al", 0.9345, 0.891, 0.7858], ["O", 0.0828, 0.3863, 0.8019], ["O", 0.8566, 0.8355, 0.7097], ["O", 0.6516, 0.0091, 0.8788], ["O", 0.6411, 0.3296, 0.6608], ["O", 0.5819, 0.0012, 0.7715], ["O", 0.4054, 0.0991, 0.749], ["Hf", 0.6625, 0.6714, 0.9334], ["O", 0.3745, 0.6203, 0.7833], ["O", 0.344, 0.6645, 0.9624], ["O", 0.3791, 0.7339, 0.8444]]}, "definitions": "The barrier for holes is the channel's valence edge less the insulator's, and that for electrons is the insulator's conduction edge less the channel's. By our own rule, the glass's valence edge passes over one filled level for every 20 anions, which in oxides usually puts it 0.2 to 0.7 eV under the highest, and with nitrogen can put it further. Its conduction edge passes over up to as many empty levels that are spread over fewer than ten atoms.", "run_times": ["r²SCAN and HSE06 on the channel's crystal (8 atoms): 8 s on 16 vCPUs (Intel Xeon).", "melt, quench and vibrations of the glass with PET-MAD, 6 runs (114 atoms): 2,317 to 2,909 s each on 4 vCPUs (AMD EPYC).", "r²SCAN relaxation of the glass in the DFT code, 6 runs (114 atoms): 196 to 564 s each on 16 vCPUs (AMD EPYC, Intel Xeon).", "levels of the glass in the DFT code, once with HSE06 and twice with dielectric-dependent PBE0, 6 runs (114 atoms): 466 to 752 s each on 16 vCPUs (AMD EPYC).", "melt and quench of the insulator on the channel with PET-MAD, 10 runs (277 atoms): 1,115 to 5,587 s each on 16 vCPUs (AMD EPYC, Intel Xeon).", "r²SCAN relaxation of the stack in the DFT code, 10 runs (373 atoms): 176 to 544 s each on 16 vCPUs (AMD EPYC, Intel Xeon)."]}